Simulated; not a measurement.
{"formula": "FrNbTe3", "space_group": "P6_3mc", "property": "band gap", "method": {"name": "HSE06, without phonons or spin–orbit coupling, but for the values that name the coupling", "program": "dft", "known_error": "In our tests HSE06 closed several narrow gaps, of up to 0.3 eV, and an optical one of 0.75 eV. A zero can also be false where the real crystal has a lower symmetry."}, "notes": ["The calculation keeps the crystal's symmetry, so it could miss a gap that needs orbitals or charges to order, or atoms to pair.", "The remaining notes are on the crystal's structure and ground state.", "Nearly all the compounds of Fr from which the hull is built are copies of like elements' compounds, so a missing competing phase is likelier than usual."], "values": {"band_gap_eV": 0.0, "band_gap_with_spin_orbit_eV": 0.0}, "structure": {"cell": {"a": 8.151, "c": 6.356}, "sites": [["Fr", "2b", "1/3", "2/3", 0], ["Nb", "2a", 0, 0, 0.2202], ["Te", "6c", 0.1637, 0.8363, 0.4968]], "relaxed_in": "r²SCAN+rVV10", "starting_structure": "a guess, made by putting other elements into another crystal's structure, with its cell estimated from like compounds, by learned potentials and a fit to DFT's volumes"}, "ground_state": {"method": "r²SCAN+rVV10", "program": "dft", "energy_above_hull_meV_per_atom": 0, "band_gap_eV": 0.0, "band_gap_with_spin_orbit_eV": 0.0, "magnetic_order": "none"}, "notes_on_the_results": {"notes": ["The valence and conduction bands overlap, by at least 0.29 eV.", "When HSE06 is made self-consistent with spin–orbit coupling, any gap is still under 0.05 eV.", "The remaining notes are on the crystal's structure and ground state.", "Spin–orbit coupling takes the ground state's density of states at the Fermi level from 0.25 to 0.20 per eV per atom."]}, "run_times": {"this_property": ["HSE06 single point with band energies (10 atoms, 36 k-points, bands at 4 k-points): 40 s on 32 vCPUs (Intel Xeon).", "HSE06 single point (10 atoms, 36 k-points): 36 s on 16 vCPUs (Intel Xeon).", "HSE06+SOC single point with band energies (10 atoms, 36 k-points, bands at 1 k-point): 54 min on 32 vCPUs (Intel Xeon).", "Together these used 29 vCPU-hours."]}}